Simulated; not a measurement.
{"formula": "HfO2", "space_group": "P4_2/nmc", "property": "a dopant's or impurity's charge states, levels and formation energy", "of": {"defect": "Bi on Hf's site"}, "series": ["Guests on Hf's site in HfO2 (P4_2/nmc)", "Bi on Hf's site in different crystals"], "results": {"r²SCAN": {"method": {"name": "r²SCAN supercell at one k-point, searched from several starting structures in PBEsol, corrected for its size, and set against HSE06's band edges, with the energies of the states that are stable or nearly so from a larger supercell of 144 atoms", "program": "VASP 6.6.1 for the supercells and the alignment of the band edges, and our DFT code for the host's permittivities, gap in HSE06 and competing phases, with our own scripts for the search, the relaxations and the size correction", "known_error": "As it's run here, 16 levels of single donors were 0.12 eV from measured ones on average, or 39% of their mean depth. It gave no value for 4 more, which may be the harder ones. The tests of the method as it's run here weren't blind: the calculation, and our rules for which values count, were refined after results on those cases had been seen, though nothing was fitted to them. With earlier builds and no larger supercell, a blind test missed our pass mark on 20 donors, whose depths were 0.15 eV from measured ones on average (75% of the mean depth). Formation energies were checked only for 8 interstitial 3d metals in Si, and were 0.43 eV (16%) from measured ones on average, and mostly too low.", "formation_energies": "They are VASP's, all raised by 0.02 eV, which is our DFT code's difference from it on single points at a charge of −1, each with its own elements. That is because VASP's PAW files here are lighter. At a charge of +1 the shifted energy still lies about 0.29 eV above our DFT code's."}, "values": {"host_band_gap_in_HSE06_eV": 6.37, "stable_charges": [1, -1], "transition_levels": [{"charges": "+1/-1", "above_valence_band_eV": 2.05, "below_conduction_band_eV": 4.32}], "formation_energy_with_fermi_level_at_valence_band_top_eV": {"+1": 6.91, "0": 9.09, "-1": 11.01}, "formation_energy_with_fermi_level_in_mid_gap_eV": 7.83, "growth_for_these_energies": {"chemical_potentials_from_elements_at_0_K_eV": {"Bi": 0.0, "Hf": 0.0}}, "capture_of_a_carrier": {"charge_before": 1, "captures": "electron", "zero_phonon_line_eV": 4.19, "relaxation_energy_eV": 1.08, "mean_phonon_energy_meV": 73, "huang_rhys_factor": 14.9, "classical_barrier_to_nonradiative_capture_eV": 2.24, "emission_peak_if_radiative_eV": 3.11, "emission_width_at_300_K_eV": 0.7}}, "bader_charges": {"method": "Bader's partition of r²SCAN's density in our DFT code, on VASP's structures and spins, in units of e. They are usually much smaller than formal charges.", "by_the_cell's_charge": {"+1": {"guest": 2.62, "atom_that_it_replaces": 2.74, "nearest_neighbours": [{"element": "O", "count": 8, "mean_charge": -1.29, "in_the_perfect_crystal": -1.37}]}, "−1": {"guest": 2.05, "atom_that_it_replaces": 2.74, "nearest_neighbours": [{"element": "O", "count": 8, "mean_charge": -1.38, "in_the_perfect_crystal": -1.37}]}}}, "second_code": {"method": "Our DFT code repeated the stable states in r²SCAN as single points on VASP's structures and spins, with its own PAW files and its own energies of the elements. It then searched each for a lower electronic state, with the spin free and the atoms held. The structures, the band edges, any change in a larger supercell and any hydrogen-like estimate are taken from the first calculation, so those aren't checked.", "levels_above_valence_band": {"(+1/−1)": {"VASP_eV": 2.05, "dft_eV": 2.19, "difference_as_percent_of_the_gap": 2.3}}, "formation_energy_from_the_elements_in_mid_gap": {"VASP_eV": 7.8, "dft_eV": 7.83, "difference_as_percent": 0.3}, "search_by_charge": {"+1": "It found no state more than 0.05 eV lower.", "−1": "It found no state more than 0.05 eV lower."}}, "g0w0": {"method": "Our DFT code ran G₀W₀ from r²SCAN, without spin–orbit coupling, on the host's own cell, with a k-mesh of 4×4×3, and on the defect's closed shells, with the supercell's 60 sites and one k-point. A closed shell's quasiparticle gives the level with the atoms held, and our own code corrects that for the cell's size, taking its charge as a point. VASP's energy of the relaxation that follows is added where an electron leaves, and subtracted where one arrives. A level that takes several electrons at once is the mean of its steps. These levels weren't converged in the cell's size or checked against measurements, and a d or f level can depend strongly on the functional from which G₀W₀ starts.", "host's_gap_eV": 6.73, "levels": {"(+1/−1)": {"r²SCAN's_level_as_percent_of_HSE06's_gap": 32, "G₀W₀'s_level_above_its_valence_band_eV": 2.04, "as_percent_of_its_gap": 30, "steps": [{"from_charge": 1, "to_charge": 0, "G₀W₀'s_level_with_the_atoms_held_eV": 3.42, "r²SCAN's_relaxation_energy_eV": 1.08, "change_in_a_larger_supercell_eV": -0.07}, {"from_charge": -1, "to_charge": 0, "G₀W₀'s_level_with_the_atoms_held_eV": 0.93, "r²SCAN's_relaxation_energy_eV": 0.83, "change_in_a_larger_supercell_eV": 0.04}]}}}}, "HSE06": {"method": {"name": "HSE06 supercell at one k-point, with the atoms relaxed from where r²SCAN left them after a search in PBEsol, and corrected for its size, with r²SCAN's changes of energy in a larger supercell of 144 atoms", "program": "Our DFT code, after the semilocal runs in VASP 6.6.1, with our own scripts for the search, the relaxations and the size correction", "known_error": "As it's run here, 19 levels of single donors were 0.10 eV from measured ones on average, or 32% of their mean depth. It gave no value for 1 more, which may be the harder ones. The tests of the method as it's run here weren't blind: the calculation, and our rules for which values count, were refined after results on those cases had been seen, though nothing was fitted to them. With an earlier build of VASP, no larger supercell and the atoms held, a blind test missed our pass mark on 20 donors, whose depths were 0.13 eV from measured ones on average (59% of the mean depth)."}, "values": {"host_band_gap_eV": 6.33, "stable_charges": [1, -1], "transition_levels": [{"charges": "+1/-1", "above_valence_band_eV": 2.18, "below_conduction_band_eV": 4.15}]}}, "DD-RSH-CAM": {"method": {"name": "DD-RSH-CAM supercell at one k-point, with the atoms relaxed from where r²SCAN left them after a search in PBEsol, and corrected for its size, with r²SCAN's changes of energy in a larger supercell of 144 atoms", "program": "Our DFT code, after the semilocal runs in VASP 6.6.1, with our own scripts for the search, the relaxations and the size correction", "known_error": "As it's run here, 20 levels of single donors were 0.15 eV from measured ones on average, or 50% of their mean depth, and mostly too deep. The tests of the method as it's run here weren't blind: the calculation, and our rules for which values count, were refined after results on those cases had been seen, though nothing was fitted to them. With an earlier build of VASP, no larger supercell and the atoms held, a blind test missed our pass mark on 17 donors, whose depths were 0.19 eV from measured ones on average (79% of the mean depth)."}, "values": {"host_band_gap_eV": 7.35, "stable_charges": [1, -1], "transition_levels": [{"charges": "+1/-1", "above_valence_band_eV": 2.84, "below_conduction_band_eV": 4.5}]}}}, "agreement": "The functionals r²SCAN, HSE06 and DD-RSH-CAM agree that this defect can turn positive (a donor level) or negative (an acceptor level), and that it is stable at a charge of +1 and −1. A level counts here however deep it is, and needn't dope the crystal. The one level that can be compared is (+1/−1): r²SCAN, HSE06 and DD-RSH-CAM put it 32%, 34% and 39% of the way up their gaps, and differ by 7% of the gap. These results aren't independent: the hybrids start from r²SCAN's structures and spins, or from each other's, and try no other charge, and r²SCAN takes HSE06's band edges.", "formation_energy_from_the_elements_in_mid_gap": {"about": "The guest comes from its element at 0 K, and any atom that it replaces returns to its own, so no compound limits their chemical potentials. The Fermi level is in the middle of HSE06's gap, and each method has its own lowest charge there. The elements have r²SCAN's structures and magnetic orders in each method, but for weak moments and moves worth under 0.05 eV, and any change that r²SCAN found in a larger supercell is added in each. Unless it's noted otherwise, the r²SCAN and rev-vdW-DF2 values are VASP's, shifted by our DFT code's difference from it on single points in r²SCAN. The HSE06 value comes from the same code and supercells as its levels, with no dispersion forces. The rev-vdW-DF2 value comes from single points in VASP on r²SCAN's structures and spins, at each charge within 0.5 eV of the lowest in r²SCAN. HSE06's and rev-vdW-DF2's formation energies haven't been checked against measurements. HSE06's value rests on elemental Hf, and a hybrid is poorly suited to a metal with partly filled d bands.", "r²SCAN": {"program": "VASP, shifted towards our DFT code", "charge": -1, "energy_eV": 7.83}, "HSE06": {"program": "our DFT code", "charge": -1, "energy_eV": 7.95, "by_charge_with_fermi_level_at_valence_band_top_eV": {"+1": 6.76, "−1": 11.12}}, "rev-vdW-DF2": {"program": "VASP, shifted towards our DFT code", "charge": -1, "energy_eV": 7.32}, "agreement": {"on_the_sign": "they agree", "spread_eV": 0.63, "spread_as_percent_of_the_mean_size": 8}}, "explaining_quantities": {"about": "These are for the first supercell, and the charges that came out stable, except those whose energy is only an estimate. Each functional relaxes from the last one's structure, and stops once it's predicted to gain under 8 meV more (16 in r²SCAN, after its first step), so distances may be a few hundredths of an Å off its own minimum, or still the last one's. One k-point can split bonds that should be equal, by as much as 6% for a soft centre in a narrow gap, and so a splitting of that size doesn't show a real distortion. A guest's move off its site may be false too. Orbitals are Kohn–Sham ones at the supercell's one k-point, which misses the band edges, and count from that functional's own valence-band top with no correction for the cell's charge, so they aren't transition levels. The nearest atoms needn't all be bonded.", "host_band_edges_on_r²SCAN's_structure_with_the_mean_potentials_aligned": {"r²SCAN": {"valence_band_top_eV": 0.0, "conduction_band_bottom_eV": 5.25}, "HSE06": {"valence_band_top_eV": -0.68, "conduction_band_bottom_eV": 5.68}}, "host_static_permittivity_in_r²SCAN_principal_values": [16.7, 175.3, 175.3], "r²SCAN": {"moments_and_shares": "within VASP's atomic spheres", "nearest_atoms_of_the_replaced_atom_Å": {"O": [2.05, 2.05, 2.05, 2.05, 2.39, 2.39, 2.39, 2.39]}, "by_charge": {"+1": {"nearest_atoms_Å": {"O": [2.08, 2.08, 2.08, 2.08, 2.43, 2.42, 2.43, 2.43]}, "guest_off_its_site_Å": 0.0, "largest_move_of_a_host_atom_Å": 0.07, "the_cell's_moment_μB": 0, "highest_filled_orbital": {"eV": -0.07, "percent_on_the_guest": 0}, "lowest_empty_orbital": {"eV": 2.07, "percent_on_the_guest": 28}}, "-1": {"no_atom_moved_in_this_functional": true, "nearest_atoms_Å": {"O": [2.3, 2.31, 2.31, 2.31, 2.47, 2.48, 2.48, 2.48]}, "guest_off_its_site_Å": 0.0, "largest_move_of_a_host_atom_Å": 0.26, "the_cell's_moment_μB": 0, "highest_filled_orbital": {"eV": 0.81, "percent_on_the_guest": 19}, "lowest_empty_orbital": {"eV": 5.45, "percent_on_the_guest": 1}}}}, "HSE06": {"moments_and_shares": "Hirshfeld's and Voronoi's, in our DFT code", "nearest_atoms_of_the_replaced_atom_Å": {"O": [2.06, 2.06, 2.06, 2.07, 2.38, 2.38, 2.38, 2.38]}, "by_charge": {"+1": {"nearest_atoms_Å": {"O": [2.04, 2.04, 2.04, 2.04, 2.44, 2.44, 2.44, 2.44]}, "guest_off_its_site_Å": 0.0, "largest_move_of_a_host_atom_Å": 0.06, "the_cell's_moment_μB": 0, "highest_filled_orbital": {"eV": -0.07, "percent_on_the_guest": 0}, "lowest_empty_orbital": {"eV": 3.4, "percent_on_the_guest": 26}}, "-1": {"nearest_atoms_Å": {"O": [2.3, 2.3, 2.3, 2.3, 2.46, 2.46, 2.46, 2.46]}, "guest_off_its_site_Å": 0.0, "largest_move_of_a_host_atom_Å": 0.24, "the_cell's_moment_μB": 0, "highest_filled_orbital": {"eV": 1.1, "percent_on_the_guest": 19}, "lowest_empty_orbital": {"eV": 6.61, "percent_on_the_guest": 1}}}}, "DD-RSH-CAM": {"moments_and_shares": "Hirshfeld's and Voronoi's, in our DFT code", "nearest_atoms_of_the_replaced_atom_Å": {"O": [2.06, 2.06, 2.06, 2.06, 2.38, 2.38, 2.38, 2.39]}, "by_charge": {"+1": {"nearest_atoms_Å": {"O": [2.03, 2.03, 2.03, 2.03, 2.45, 2.45, 2.45, 2.45]}, "guest_off_its_site_Å": 0.01, "largest_move_of_a_host_atom_Å": 0.07, "the_cell's_moment_μB": 0, "highest_filled_orbital": {"eV": -0.08, "percent_on_the_guest": 0}, "lowest_empty_orbital": {"eV": 4.5, "percent_on_the_guest": 27}}, "-1": {"nearest_atoms_Å": {"O": [2.3, 2.29, 2.29, 2.3, 2.46, 2.46, 2.46, 2.46]}, "guest_off_its_site_Å": 0.0, "largest_move_of_a_host_atom_Å": 0.24, "the_cell's_moment_μB": 0, "highest_filled_orbital": {"eV": 1.3, "percent_on_the_guest": 21}, "lowest_empty_orbital": {"eV": 7.63, "percent_on_the_guest": 2}}}}}, "structure": {"host": {"relaxed_in": "r²SCAN", "relaxed_by": "our DFT code", "origin_choice": 2, "cell": {"a": 3.576, "c": 5.202}, "sites": [["Hf", "2a", 0.75, 0.25, 0.75], ["O", "4d", 0.25, 0.25, 0.0538]], "starting_structure": "a calculated one from the Materials Project"}, "defect_in_r²SCAN": {"supercell_vectors_Å": [[3.576, 7.153, -5.202], [3.576, 7.153, 5.202], [7.153, -3.576, -5.202]], "the_16_nearest_atoms_from_the_guest_by_charge_Å": {"+1": [["O", 0.0, 1.81, 1.03], ["O", 0.0, -1.81, 1.03], ["O", -1.81, 0.0, -1.03], ["O", 1.81, 0.0, -1.03], ["O", -1.81, 0.0, 1.61], ["O", 1.81, 0.0, 1.61], ["O", 0.0, 1.81, -1.61], ["O", 0.0, -1.81, -1.61], ["Hf", 3.63, 0.01, 0.03], ["Hf", -0.01, 3.63, -0.03], ["Hf", -3.64, -0.01, 0.03], ["Hf", 0.01, -3.64, -0.04], ["Hf", 1.8, 1.8, 2.61], ["Hf", -1.8, -1.8, 2.61], ["Hf", 1.8, -1.8, -2.62], ["Hf", -1.8, 1.8, -2.62]], "-1": [["O", 0.0, 1.98, 1.17], ["O", -1.99, 0.01, -1.17], ["O", 1.99, 0.0, -1.17], ["O", 0.0, -1.99, 1.17], ["O", 0.01, 1.88, -1.61], ["O", -1.88, 0.0, 1.61], ["O", 0.0, -1.88, -1.61], ["O", 1.88, -0.01, 1.61], ["Hf", 0.02, 3.59, -0.06], ["Hf", -3.59, 0.01, 0.07], ["Hf", 3.59, -0.01, 0.07], ["Hf", -0.01, -3.59, -0.06], ["Hf", -1.79, 1.73, -2.64], ["Hf", -1.73, -1.8, 2.65], ["Hf", 1.8, -1.73, -2.65], ["Hf", 1.74, 1.79, 2.65]]}}}, "notes": {"on all the methods": ["Charges from +1 to −1 were calculated, in a supercell of 60 atoms whose images lie 9.5 Å apart. There, at one mean-value k-point, away from Γ, VASP relaxed 23 defect structures with PBEsol, and then, with r²SCAN, the best at each charge that the defect held. A relaxation stops, often at its first step in the second functional, once it is predicted to gain under 4 meV more in the first or 8 meV in the second (16 after its first step), and that gain is counted. One that runs out of steps may have up to 50 meV left. The size correction (after Kumagai and Oba) uses a static permittivity of 17 to 175 by axis. Of the structures in PBEsol, 12 began from random distortions, at charges of +1, 0 and −1. Where PBEsol left other forms near the best there, the lowest few were relaxed in r²SCAN too. That stage found no clearly lower state that is counted.", "Spin–orbit coupling is left out, and could move a level in the 6p shell of Bi by half an eV or more, though hardly one in its 6s shell.", "Only the nearest neighbours are listed, so longer bonds may be left out.", "Every value leaves out spin–orbit coupling, which in r²SCAN hardly changes the host's gap.", "The host was relaxed with its symmetry kept. On a coarser k-mesh that both codes took, VASP's gap with the supercell's PAW files differs from our DFT code's in HSE06 by −0.059 eV (−0.9%), and in DD-RSH-CAM by −0.156 eV (−2.1%). The conduction-band bottom is set by our DFT code's gap, so depths below it from VASP's cells would change by as much against VASP's own.", "DD-RSH-CAM's share of exact exchange comes from the electronic permittivity in r²SCAN, and wasn't made self-consistent. Fitted to the screening in the random-phase approximation on r²SCAN's bands, its inverse range is 1.53 Å⁻¹.", "The search can still miss a lower structure. In 91 settled defects of a random sample, twelve further random starting structures at each charge that they held lowered the least energy at some Fermi level by over 0.1 eV in 11, in r²SCAN's first supercell. The median of those falls was 0.4 eV (17% of the gap), and the largest 1.9 eV. Counting unstable charges too, 27 of 424 states fell by over 0.1 eV. This record's values include no such further random structures.", "To scale any error here, 0.1 eV is 1.6% of this crystal's gap in HSE06. The tests and other runs of ours that the methods' notes cite mostly used earlier builds of the programs."], "on r²SCAN": ["Aligned by the mean electrostatic potential, HSE06's valence-band top lies 0.68 eV below r²SCAN's, and its conduction-band bottom 0.43 eV above r²SCAN's, whose gap is 5.25 eV with the supercell's settings. Unless it is said below, a deep level stays put while those edges move, so its depth changes by that edge's shift.", "With r²SCAN, VASP also relaxed the states that are stable or nearly so in a larger supercell, of 144 atoms whose images lie 12.6 Å apart, and corrected them likewise. That changed their energies by +0.07 eV at +1, 0.00 eV at 0, +0.01 eV at 0 with the hole trapped and +0.05 eV at −1. The results include those changes, while the structures and the relaxation that follows a capture are the first cell's. Any other charge takes the change of the nearest one that was repeated without a trapped carrier. Counting from the valence-band top, the first cell alone gave (+1/−1) at 2.06 eV.", "The level (+1/−1) takes more than one electron at once (negative U), and there the charge 0 lies 0.13 eV higher.", "At a charge of +1, it has 8 O at 2.08 to 2.43 Å, where Hf had 8 O at 2.06 to 2.39 Å. At a charge of −1, it has 8 O at 2.30 to 2.48 Å, where Hf had 8 O at 2.06 to 2.39 Å.", "At a charge of +1 the defect can capture an electron from the conduction-band bottom, which frees 4.19 eV. The atoms then move, by 2.5 amu^½ Å in mass-weighted distance, and give 1.08 eV to phonons, so the emission peaks at 3.11 eV. Of that relaxation, 0.42 eV is the correction for the cell's size, mostly for the ions' polarisation beyond it. The motion and its forces are only those within the cell. By the forces that set off that motion, the phonons' mean energy is 73 meV, and so the Huang–Rhys factor is 15. That makes the band 0.66 eV wide at half its height in the cold, and 0.70 eV at 300 K. The two states' parabolas cross 2.2 eV up, which is the classical barrier to capture without light. Any error in HSE06's gap passes into these energies. This capture is at the level (+1/0), 2.18 eV above the valence-band top and 4.19 eV below the conduction-band bottom. That isn't among the levels above, since the state at a charge of 0 misses being stable by 0.13 eV where it comes nearest. In that state, with one unpaired electron and 72% of the atoms' spin on one Bi and four O, it has 8 O at 2.19 to 2.46 Å, where Hf had 8 O at 2.06 to 2.39 Å. Stiff modes rule the phonons' mean energy, so the Huang–Rhys factor is a lower bound. The electron is taken from its band's edge, though by this method it first traps itself in this crystal, by 0.33 eV, which would lower the zero-phonon line by as much. In our tests of an earlier version of this method in GaN, emission peaks were 0.15 to 0.9 eV too low, or 4 to 26% of its gap.", "HSE06 often makes so wide a gap too narrow, by a few tenths of an eV or, in the widest, by over 2 eV, so levels may lie further from one edge or both than is given, and one just inside the true gap may be missed. The edges' error also passes into the formation energies of charged states, and of those with a shallow or localised carrier.", "The formation energies count from the elements at 0 K, and not from a real growth, since a compound that limits that is held out so that predictions can be checked on it. So they don't tell how readily the defect forms, and may be below zero."], "on HSE06": ["Our DFT code then relaxed the perfect cell and four of the defect's structures in HSE06, on the same lattice. The perfect cell's atoms moved by up to 0.02 Å, which gained 0.04 eV, and the defect's structures were given the same moves beforehand. The valence-band top and the gap of 6.33 eV are HSE06's by our DFT code for the crystal's own cell, whose atoms were relaxed likewise, but on a k-mesh and with its symmetry kept. That narrowed the gap by 0.03 eV.", "At each structure's end our DFT code searched for a lower electronic state, with the net spin free. The atoms were held in that search, so it can miss a state that is lower only once they have moved. For the states that count it found none more than 0.03 eV lower.", "With r²SCAN, VASP also relaxed the states that are stable or nearly so in a larger supercell, of 144 atoms whose images lie 12.6 Å apart, and corrected them likewise. That changed their energies by +0.07 eV at +1, 0.00 eV at 0 and +0.05 eV at −1. HSE06 wasn't run in that cell, and its energies at those charges are given the same changes. Any other charge takes the change of the nearest one that was repeated without a trapped carrier. Where its own hole is spread and not trapped, that state takes the change of the one without it.", "As the Fermi level rises through the gap, the defect's charge goes from +1 to −1. (+1/−1) lies 2.18 eV above the valence-band top and 4.15 eV below the conduction-band bottom. It takes more than one electron at once (negative U), and there the charge 0 lies 0.23 eV higher.", "Counting from the valence-band top, the study from r²SCAN's energies, in HSE06's gap of 6.37 eV on r²SCAN's structure, has (+1/−1) at 2.05 eV.", "At a charge of +1, it has 8 O at 2.04 to 2.44 Å, where Hf had 8 O at 2.07 to 2.38 Å. At a charge of −1, it has 8 O at 2.30 to 2.46 Å, where Hf had 8 O at 2.07 to 2.38 Å.", "The defect's own relaxation in HSE06 gained 0.10 eV at +1, 0.03 eV at 0 and 0.02 eV at −1.", "The following capture's numbers are only for information, and aren't settled, since one of its two states isn't counted as stable. At a charge of +1 the defect can capture an electron from the conduction-band bottom, which frees 3.92 eV. The atoms then move, by 2.5 amu^½ Å in mass-weighted distance, and give 1.18 eV to phonons, so the emission peaks at 2.74 eV. Of that relaxation, 0.43 eV is the correction for the cell's size, mostly for the ions' polarisation beyond it. The motion and its forces are only those within the cell. By the forces that set off that motion, the phonons' mean energy is 75 meV, and so the Huang–Rhys factor is 16. That makes the band 0.70 eV wide at half its height in the cold, and 0.74 eV at 300 K. The two states' parabolas cross 1.6 eV up, which is the classical barrier to capture without light. Any error in HSE06's gap passes into these energies. This capture is at the level (+1/0), 2.41 eV above the valence-band top and 3.92 eV below the conduction-band bottom. That isn't among the levels above, since the state at a charge of 0 misses being stable by 0.23 eV where it comes nearest. In that state, with one unpaired electron and 75% of the atoms' spin on one Bi and four O, it has 8 O at 2.16 to 2.46 Å, where Hf had 8 O at 2.07 to 2.38 Å.", "HSE06 often makes so wide a gap too narrow, by a few tenths of an eV or, in the widest, by over 2 eV, so levels may lie further from one edge or both than is given, and one just inside the true gap may be missed."], "on DD-RSH-CAM": ["Our DFT code then relaxed the perfect cell and four of the defect's structures in DD-RSH-CAM, on the same lattice. The perfect cell's atoms moved by up to 0.02 Å, which gained 0.02 eV, and the defect's structures were given the same moves beforehand. The valence-band top and the gap of 7.35 eV are DD-RSH-CAM's by our DFT code for the crystal's own cell, whose atoms were relaxed likewise, but on a k-mesh and with its symmetry kept. That narrowed the gap by 0.01 eV. DD-RSH-CAM's share of exact exchange falls from 100% at short range to 21% at long range, which is the inverse of the crystal's electronic permittivity, and is half way between at 0.3 Å. Where a band edge is made of d levels whose shell isn't full, DD-RSH-CAM's gap can be far too wide: by 1 to 3 eV in the monoxides from MnO to NiO (Liu et al., 2020, J. Phys.: Condens. Matter 32, 015502). In our tests it is 0.7 eV too wide in TiO₂, whose shell is empty, and in LiCoO₂, whose cobalt has no moment, it is 6.5 eV where HSE06 gives 4.2.", "At each structure's end our DFT code searched for a lower electronic state, with the net spin free. The atoms were held in that search, so it can miss a state that is lower only once they have moved. For the states that count it found none more than 0.03 eV lower.", "With r²SCAN, VASP also relaxed the states that are stable or nearly so in a larger supercell, of 144 atoms whose images lie 12.6 Å apart, and corrected them likewise. That changed their energies by +0.07 eV at +1, 0.00 eV at 0 and +0.05 eV at −1. DD-RSH-CAM wasn't run in that cell, and its energies at those charges are given the same changes. Any other charge takes the change of the nearest one that was repeated without a trapped carrier. Where its own hole is spread and not trapped, that state takes the change of the one without it.", "As the Fermi level rises through the gap, the defect's charge goes from +1 to −1. (+1/−1) lies 2.84 eV above the valence-band top and 4.50 eV below the conduction-band bottom. It takes more than one electron at once (negative U), and there the charge 0 lies 0.25 eV higher.", "Counting from the valence-band top, the study from r²SCAN's energies, in HSE06's gap of 6.4 eV, has (+1/−1) at 2.05 eV. That puts (+1/−1) 4.32 eV below HSE06's conduction-band bottom.", "At a charge of +1, it has 8 O at 2.03 to 2.45 Å, where Hf had 8 O at 2.07 to 2.38 Å. At a charge of −1, it has 8 O at 2.29 to 2.46 Å, where Hf had 8 O at 2.07 to 2.38 Å.", "The defect's own relaxation in DD-RSH-CAM gained 0.16 eV at +1, 0.04 eV at 0 and 0.01 eV at −1.", "The following capture's numbers are only for information, and aren't settled, since one of its two states isn't counted as stable. At a charge of +1 the defect can capture an electron from the conduction-band bottom, which frees 4.25 eV. The atoms then move, by 2.6 amu^½ Å in mass-weighted distance, and give 1.24 eV to phonons, so the emission peaks at 3.01 eV. Of that relaxation, 0.44 eV is the correction for the cell's size, mostly for the ions' polarisation beyond it. The motion and its forces are only those within the cell. By the forces that set off that motion, the phonons' mean energy is 76 meV, and so the Huang–Rhys factor is 16. That makes the band 0.72 eV wide at half its height in the cold, and 0.76 eV at 300 K. The two states' parabolas cross 1.8 eV up, which is the classical barrier to capture without light. Any error in DD-RSH-CAM's gap passes into these energies. This capture is at the level (+1/0), 3.10 eV above the valence-band top and 4.25 eV below the conduction-band bottom. That isn't among the levels above, since the state at a charge of 0 misses being stable by 0.25 eV where it comes nearest. In that state, with one unpaired electron and 81% of the atoms' spin on one Bi and four O, it has 8 O at 2.15 to 2.47 Å, where Hf had 8 O at 2.07 to 2.38 Å."]}, "run_times": ["HSE06 single point, with a search for lower states, in our DFT code, 2 runs (60 atoms): 285 to 297 s each on 8 vCPUs (AMD EPYC).", "HSE06 relaxation, with a search for lower states, in our DFT code, 5 runs (60 atoms): 189 to 2,619 s each on 8 vCPUs (AMD EPYC, Intel Xeon).", "HSE06 band edges of the host in our DFT code (6 atoms): 10 s on 16 vCPUs (AMD EPYC).", "HSE06 relaxation of the host's own cell in our DFT code (6 atoms): 26 s on 8 vCPUs (Intel Xeon).", "HSE06 band edges of the host in our DFT code (6 atoms): 33 s on 8 vCPUs (Intel Xeon).", "DD-RSH-CAM single point, with a search for lower states, in our DFT code, 2 runs (60 atoms): 470 to 635 s each on 8 vCPUs (AMD EPYC).", "DD-RSH-CAM relaxation, with a search for lower states, in our DFT code, 5 runs (60 atoms): 292 to 1,787 s each on 8 vCPUs (AMD EPYC).", "DD-RSH-CAM band edges of the host in our DFT code (6 atoms): 11 s on 16 vCPUs (AMD EPYC).", "DD-RSH-CAM relaxation of the host's own cell in our DFT code (6 atoms): 35 s on 8 vCPUs (AMD EPYC).", "DD-RSH-CAM band edges of the host in our DFT code (6 atoms): 24 s on 8 vCPUs (AMD EPYC).", "HSE06 single point of a reference in our DFT code, 2 runs (2 atoms): 30 to 61 s each on 8 vCPUs (AMD EPYC).", "r²SCAN single point, with a search for lower states, in our DFT code, 3 runs (60 atoms): 49 to 66 s each on 8 vCPUs (AMD EPYC).", "r²SCAN single point of a reference in our DFT code, 2 runs (2 atoms): 5 to 7 s each on 8 vCPUs (AMD EPYC).", "G₀W₀ of the host in our DFT code (6 atoms): 6 s on 16 vCPUs (AMD EPYC).", "G₀W₀ of a doped supercell in our DFT code, 2 runs (60 atoms): 212 to 220 s each on 16 vCPUs (Intel Xeon)."]}